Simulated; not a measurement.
{"property": "migration barrier of a dopant or an impurity", "host": "Ga2O3", "host_structure": "β-phase", "guest": "Ag", "defect": "interstitial Ag", "charge": 1, "unpaired_electrons": 0, "choice_of_charge": "A rough first look in r²SCAN tried the charges +2, +1 and 0. This one was taken as the lowest of those over part of the gap. It needn't be the stable one at a given Fermi level.", "definition": "The highest point of the lowest path that was found on which the guest can travel without end in at least one direction, counted from the defect's lowest form (a form is a relaxed local minimum), at a fixed charge and spin. As for diffusion in equilibrium, the path needn't pass through that form, though a guest that starts there has to get out of it first. The guest may take a host atom's site while that atom stays beside it (within 3.3 Å for the lowest form, unless the path has a lower one, and about 4.5 Å on the way, or 0.3 Å more in the larger cell). It leaves out the energy to form the defect, and any trapping at others.", "method": "Plane-wave PAW DFT in our DFT code, on the host's r²SCAN lattice, with the supercell fixed and all atoms free. Forms were relaxed from many starts and joined by climbing-image elastic bands, in r²SCAN at 420 eV, in 90 sites with one mean-value k-point. The search then went on from its low forms and hops in 240 sites with one mean-value k-point. In all it took 95 relaxations and 55 bands in r²SCAN. r²SCAN's barrier is from single points on the deciding structures, at 520 eV with 2×2×2 k-points. HSE06's adds to each of those the change from r²SCAN to HSE06 in the 90-site cell, where both relaxed the forms and the bands. HSE06 had no search of its own. The barrier has no spin polarisation. Single points at 420 eV, with the searches' k-points, then tested the lowest form and the highest saddle against r²SCAN's triplet and, if that lay under 2.5 eV above, against a start with opposite spins. Warnings about magnetism can come from those. A charged cell has a uniform background, and no correction, which would nearly cancel in a barrier. There is no zero-point, thermal, spin–orbit or added dispersion term.", "known_errors": "Against measured barriers of interstitials, r²SCAN missed 13 in covalent semiconductors, mostly silicon, by 0.11 eV on average (at worst 0.75 too low); 5 of H, Li and He in TiO₂, SnO₂ and In₂O₃ by 0.42 eV on average (at worst 1.15 too low); and 10 loosely measured ones, most in nitrides, by 0.43 eV on average (at worst 1.15 too low). HSE06 did about as well. None was of a halogen or in HfO₂, ZrO₂ or Al₂O₃, and a measured barrier can include trapping or be along a harder direction. The search can miss a lower form or path. A second one, with other random starts and twice the effort, moved 3 of 97 barriers by over 0.1 eV. VASP, on the same structures, came within 0.02 eV of 18 r²SCAN barriers of closed-shell defects in hosts with a gap, on average, and 0.11 at worst.", "migration_barrier_eV": {"r2SCAN": 0.1, "HSE06": 0.08}, "r2SCAN_barrier_is_for_travel": "along [0 1 0]", "directions": {"about": "These are r²SCAN's as relaxed, and those by extent count from form A. Directions and planes are in the conventional cell, and stand for their equivalents, which together may span more dimensions than one path does. All but the lowest had a lighter search, and so are upper bounds.", "r2SCAN_barriers_by_extent_of_travel_eV": {"along [0 1 0]": 0.1, "within the (2 0 -1) plane": 1.74, "in all three dimensions": 2.31}}, "path": {"about": "Structures and energies here are r²SCAN's as relaxed, before the final single points, and energies count from form A. A letter stands for all of a form's copies by symmetry, and a hop may be taken either way. Up to five of the lowest forms are listed, with those on the path. Other atoms than those named may lie well off their sites.", "forms": {"A": {"r2SCAN_energy_eV": 0.0, "is": "Ag between the sites. Nearest to the guest are 2 O at 2.00 to 2.01 Å and 2 Ga at 2.50 Å."}, "B": {"r2SCAN_energy_eV": 0.23, "is": "Ag between the sites. Nearest to the guest are 3 O at 2.05 to 2.19 Å, 1 O at 2.51 Å and 1 Ga at 2.52 Å."}, "C": {"r2SCAN_energy_eV": 0.45, "is": "Ag 1.0 Å from a site of Ga, with a displaced Ga atom 2.5 Å from it. Nearest to the guest are 3 O at 2.06 to 2.18 Å, 1 Ga at 2.46 Å and 1 O at 2.48 Å."}, "D": {"r2SCAN_energy_eV": 1.07, "is": "Ag 0.9 Å from a site of Ga, with a displaced Ga atom 2.4 Å from it. Nearest to the guest are 2 O at 2.03 Å, 1 O at 2.38 Å and 1 Ga at 2.43 Å."}, "E": {"r2SCAN_energy_eV": 1.48, "is": "Ag between the sites, with a displaced Ga atom 2.4 Å from it. Nearest to the guest are 2 O at 2.00 to 2.10 Å, 2 O at 2.35 to 2.38 Å and 1 Ga at 2.37 Å."}}, "hops": [{"hop": 1, "between": ["A", "A"], "largest_moves": "Ag by 1.5 Å", "r2SCAN_energies_along_it_eV": [0.0, 0.05, 0.1, 0.05, 0.0], "is_the_highest": true}], "a_sequence_of_hops_that_repeats": [1], "at_the_highest_saddle": "Nearest to the guest are 3 O at 2.04 to 2.20 Å and 1 Ga at 2.53 Å."}, "r2SCAN_as_relaxed_by_sites_in_the_supercell_eV": {"90": 0.1, "240": 0.1, "90, for the larger cell's form and saddle": 0.12}, "structures": {"about": "The cells are the host's r²SCAN ones. The atoms are those within 4.5 Å of the guest, in Å from it, as r²SCAN relaxed them. The saddle needn't lie beside the lowest form.", "space_group": "C2/m (12)", "conventional_cell_ang": [[12.255, 0.0, 0.0], [0.0, 3.039, 0.0], [-1.386, 0.0, 5.64]], "supercell_ang": [[13.641, 0.0, -5.64], [-2.772, 9.117, 11.281], [-2.772, -9.117, 11.281]], "lowest_form": ["Ag 0.00 0.00 0.00", "O -1.72 -0.85 0.58", "O 1.72 0.85 -0.59", "Ga 1.93 0.82 1.37", "Ga -1.92 -0.82 -1.38", "O 0.38 0.78 2.49", "O -0.38 -0.78 -2.50", "O -1.29 2.24 0.64", "O 1.29 -2.24 -0.65", "Ga -1.75 0.80 1.91", "Ga 1.74 -0.80 -1.91", "Ga 1.70 -2.28 1.15", "Ga -1.69 2.28 -1.16", "O 2.74 -0.80 1.50", "O -2.73 0.79 -1.51", "O 0.30 -2.23 2.40", "O -0.29 2.23 -2.41", "Ga -1.64 -2.34 1.80", "Ga 1.64 2.34 -1.81", "O -1.74 -0.73 3.18", "O 1.74 0.73 -3.19", "Ga 0.18 -0.75 3.86", "Ga -0.18 0.75 -3.87", "O 2.75 2.40 1.52", "O -2.74 -2.40 -1.53", "O -3.58 0.79 1.49", "O 3.58 -0.79 -1.50", "O -1.22 -3.81 0.61", "O 1.22 3.81 -0.62", "O -1.74 2.28 3.21", "O 1.74 -2.28 -3.21", "Ga 1.66 3.84 1.16", "Ga -1.66 -3.84 -1.17", "Ga -1.57 3.81 1.78", "Ga 1.57 -3.81 -1.79"], "highest_saddle": ["Ag 0.00 0.00 0.00", "O -1.98 0.00 0.48", "O 1.37 -1.55 -0.75", "O 1.37 1.55 -0.75", "Ga -2.04 0.00 -1.49", "Ga 1.71 -1.58 1.12", "Ga 1.71 1.58 1.12", "O -0.48 0.00 -2.60", "Ga 1.65 0.00 -2.07", "O 0.21 -1.50 2.28", "O 0.21 1.50 2.28", "Ga -1.82 -1.57 1.71", "Ga -1.82 1.57 1.71", "O 2.62 0.00 1.36", "O -1.36 -3.00 0.49", "O -1.36 3.00 0.49", "O -1.86 0.00 3.05", "O -2.85 -1.60 -1.65", "O -2.85 1.60 -1.65", "Ga 0.06 0.00 3.71", "Ga -1.78 -3.05 -1.30", "Ga -1.78 3.05 -1.30", "O 3.47 0.00 -1.62", "Ga 1.49 -3.07 -1.93", "Ga 1.49 3.08 -1.93", "O -0.42 -3.00 -2.57", "O -0.42 3.01 -2.57", "O 1.63 -1.50 -3.34", "O 1.63 1.51 -3.34", "O -3.71 -1.58 1.40", "O -3.71 1.58 1.40", "O 2.60 -3.12 1.35", "O 2.60 3.12 1.35", "Ga -0.29 -1.51 -4.01", "Ga -0.29 1.51 -4.01"]}, "warnings_in_any_run_including_those_set_aside": {"cutoff_below_recommended": "The cutoff of 420 eV is below the recommended 500 eV.", "changed_orbitals": "An atom's p, d or f electrons moved to other orbitals or atoms between two SCF runs.", "neb_end_point": "The last end point is at least 0.371 eV higher than another geometry on the same side of the energy maximum, so the barrier from this end point is underestimated.", "lost_moment": "An atom or the cell lost its initial magnetic moment."}, "run_times": ["a first look at one charge, with several r²SCAN relaxations side by side, in our DFT code (91 atoms): 275 s on 16 vCPUs (AMD EPYC).", "a stretch of the search, which is many r²SCAN relaxations and elastic bands, in our DFT code, 2 runs (91 to 241 atoms): 3,424 to 6,317 s each on 16 vCPUs (AMD EPYC).", "r²SCAN single point, in our DFT code, 2 runs (91 atoms): 32 to 44 s each on 16 vCPUs (AMD EPYC).", "r²SCAN single point, at the higher cutoff and on the finer mesh, in our DFT code, 2 runs (241 atoms): 288 s each on 16 vCPUs (AMD EPYC).", "relaxations in r²SCAN and then in HSE06, in our DFT code (91 atoms): 86 s on 16 vCPUs (AMD EPYC).", "elastic bands in r²SCAN and then in HSE06, with their ends' relaxations, in our DFT code (91 atoms): 419 s on 16 vCPUs (AMD EPYC).", "HSE06 single point, in our DFT code (91 atoms): 57 s on 16 vCPUs (AMD EPYC).", "r²SCAN single points that test a closed shell against spin-polarised states, in our DFT code, 3 runs (91 to 241 atoms): 54 to 326 s each on 16 vCPUs (AMD EPYC)."]}